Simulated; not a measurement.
{"formula": "KLiTlF5", "space_group": "C2/c", "property": "spin–orbit splittings at the band edges", "method": {"name": "r²SCAN with spin–orbit coupling", "program": "dft", "known_error": "In our tests on 11 semiconductors with no atom heavier than tellurium, r²SCAN's split-off energies were typically 5% under the measured ones (in Carrier and Wei, arXiv:cond-mat/0403409), while its gaps are usually too narrow, and its spin splittings have had only one test against measurement (Sakano et al., arXiv:1205.3005)."}, "notes": ["The bands, and so the gap, were made self-consistent with spin–orbit coupling, with no atom moved.", "The crystal has an inversion, which with time reversal keeps every level twofold, so no band's spins are split.", "The remaining notes are on the crystal's structure and ground state.", "The gap of a halide in r²SCAN is typically 25 to 35% too narrow, by our tests."], "values": {"r²SCAN_gap_without_the_coupling_eV": 3.98, "r²SCAN_gap_with_the_coupling_eV": 3.96, "valence_top_at": "Γ", "conduction_bottom_at": "Γ", "valence_spin_splitting_meV": 0, "valence_spin_splitting_coefficient_α_eV_Å": 0, "conduction_spin_splitting_meV": 0, "conduction_spin_splitting_coefficient_α_eV_Å": 0}, "structure": {"cell": {"a": 7.184, "b": 9.841, "c": 8.089, "beta": 113.48}, "sites": [["K", "4e", 0, 0.3445, 0.25], ["Li", "4e", 0, 0.6899, 0.25], ["Tl", "4a", 0, 0, 0], ["F", "4e", 0, 0.085, 0.25], ["F", "8f", 0.1016, 0.1982, 0.6165], ["F", "8f", 0.1904, 0.4325, 0.9113]], "relaxed_in": "r²SCAN", "starting_structure": "a calculated one from the Alexandria database"}, "ground_state": {"method": "r²SCAN", "program": "dft", "energy_above_hull_meV_per_atom": 37, "magnetic_order": "none"}, "notes_on_the_results": {"notes": ["Without the coupling, neither edge is a threefold level that lies clear of the other bands, so no split-off energy is given."]}, "run_times": {"this_property": ["r²SCAN+SOC single point with band energies (16 atoms, 45 k-points, with a search for the band edges over many further k-points): 30 s on 16 vCPUs (Intel Xeon)."]}}